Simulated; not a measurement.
{"material": "amorphous Sc₀.₉Ba₀.₁O₁.₄₅ on GaN", "family": "amorphous insulators on GaN and silicon carbide", "design": {"channel": "GaN", "host": "Sc", "guest": "Ba", "share": 0.1, "nitrogen": 0}, "what": "one periodic stack of amorphous Sc₀.₉Ba₀.₁O₁.₄₅ and GaN(0001), with two interfaces", "formula": "Ba5Ga120Sc40H18N120O74", "method": "Quenched from the melt with the learned potential PET-MAD, and partly relaxed in r²SCAN with the channel's inner planes held. The barriers use this stack's line-up, HSE06 edges for the channel, and dielectric-dependent PBE0 edges for the vibrating glass. The channel is two mirrored halves, whose backs are capped with hydrogen and face each other across a gap.", "check_against_measurements": {"summary": "Barriers for holes were compared with 18 photoemission values from three groups, mostly of simple oxides on GaN. A change of insulator within one group's values was 0.63 eV off, against 1.03 eV for predicting no change, but among the metal oxides alone it was hardly better than predicting no change. Barriers for electrons failed the same check (1.6 eV off, no better than no change), and oxynitrides, the interface's own dipole and the other properties are unchecked.", "properties": {"barrier for holes": {"bar": "missed, with an error in a change of 0.63 eV, where 0.5 was allowed and predicting no change gives 1.03", "least_change_taken_as_resolved": "0.65 eV"}}, "failed": {"barrier for electrons": "an error in a change of 1.63 eV, against a bar of 0.50 and 1.60 for predicting no change"}}, "known_limit": "Against 12 measured cases on GaN and SiC, ten of this method's conduction edges were within about 0.8 eV, as often high as low. MgO's was about 3 eV too low, and that of an oxide of Al and Ti 1.5 eV too high. So a change in the barrier for electrons between insulators was no better than predicting none.", "caveats": ["By our own rule, a cell is partly crystallised if its cations' strongest Bragg peak is over half a perfect crystal's. Glassy ones have 0.15 to 0.4 of it, and some lie between.", "The hybrid's gaps of these glasses can miss those of real films by about 2 eV either way. Silica's is 9.9 eV against a measured 8.9 (Afanas'ev and Stesmans, 2000), and MgO's barriers on GaN are 2.3 eV for holes and 0.1 for electrons, against a measured 1.2 and 2.8 (Supardan and colleagues, 2019)."], "quench_ps": 13.8, "partly_crystallised": false, "strongest_bragg_peak_of_the_cations": 0.393, "barriers_ev": {"electrons": 1.755, "holes": 0.971}, "r2scan_gap_at_one_k_point_ev": 2.163, "largest_force_left_ev_angstrom": 0.107, "structure_from_learned_potential": {"lattice_angstrom": [[9.567, 5.524, 0.0], [-9.567, 5.524, 0.0], [0.0, 0.0, 48.454]], "sites_fractional": [["Ga", 0.9976, 0.5035, 0.5788], ["Ga", 0.1663, 0.8358, 0.5795], ["Ga", 0.9989, 0.0038, 0.5792], ["Ga", 0.1651, 0.3347, 0.5788], ["Ga", 0.3343, 0.6707, 0.578], ["Ga", 0.3338, 0.169, 0.577], ["Ga", 0.5001, 0.5038, 0.5775], ["Ga", 0.6667, 0.837, 0.5788], ["Ga", 0.4976, 0.0008, 0.5799], ["Ga", 0.6693, 0.3362, 0.5777], ["Ga", 0.8345, 0.672, 0.5802], ["Ga", 0.8336, 0.171, 0.58], ["N", 0.1661, 0.6695, 0.566], ["N", 0.3329, 0.0008, 0.5656], ["N", 0.1657, 0.1689, 0.5656], ["N", 0.3318, 0.5017, 0.5655], ["N", 0.5006, 0.836, 0.5655], ["N", 0.5014, 0.3367, 0.5653], ["N", 0.6683, 0.6709, 0.5659], ["N", 0.8331, 0.004, 0.5662], ["N", 0.6654, 0.1665, 0.5661], ["N", 0.8338, 0.5059, 0.5656], ["N", 0.0013, 0.8382, 0.566], ["N", 0.9979, 0.3364, 0.5658], ["Ga", 0.1665, 0.6671, 0.5255], ["Ga", 0.3334, 0.9995, 0.5254], ["Ga", 0.1661, 0.1668, 0.5253], ["Ga", 0.3328, 0.5, 0.5253], ["Ga", 0.5004, 0.8339, 0.5254], ["Ga", 0.5004, 0.3338, 0.5251], ["Ga", 0.6676, 0.6675, 0.5255], ["Ga", 0.8335, 0.0008, 0.5257], ["Ga", 0.6665, 0.166, 0.5257], ["Ga", 0.8337, 0.5013, 0.5254], ["Ga", 0.0003, 0.8339, 0.5258], ["Ga", 0.9994, 0.3335, 0.5256], ["N", 0.0, 0.5, 0.5122], ["N", 0.1667, 0.8333, 0.5122], ["N", 0.0, 0.0, 0.5122], ["N", 0.1667, 0.3333, 0.5122], ["N", 0.3333, 0.6667, 0.5122], ["N", 0.3333, 0.1667, 0.5122], ["N", 0.5, 0.5, 0.5122], ["N", 0.6667, 0.8333, 0.5122], ["N", 0.5, 0.0, 0.5122], ["N", 0.6667, 0.3333, 0.5122], ["N", 0.8333, 0.6667, 0.5122], ["N", 0.8333, 0.1667, 0.5122], ["Ga", 0.0, 0.5, 0.4719], ["Ga", 0.1667, 0.8333, 0.4719], ["Ga", 0.0, 0.0, 0.4719], ["Ga", 0.1667, 0.3333, 0.4719], ["Ga", 0.3333, 0.6667, 0.4719], ["Ga", 0.3333, 0.1667, 0.4719], ["Ga", 0.5, 0.5, 0.4719], ["Ga", 0.6667, 0.8333, 0.4719], ["Ga", 0.5, 0.0, 0.4719], ["Ga", 0.6667, 0.3333, 0.4719], ["Ga", 0.8333, 0.6667, 0.4719], ["Ga", 0.8333, 0.1667, 0.4719], ["N", 0.1667, 0.6667, 0.4586], ["N", 0.3333, 1.0, 0.4586], ["N", 0.1667, 0.1667, 0.4586], ["N", 0.3333, 0.5, 0.4586], ["N", 0.5, 0.8333, 0.4586], ["N", 0.5, 0.3333, 0.4586], ["N", 0.6667, 0.6667, 0.4586], ["N", 0.8333, 1.0, 0.4586], ["N", 0.6667, 0.1667, 0.4586], ["N", 0.8333, 0.5, 0.4586], ["N", 0.0, 0.8333, 0.4586], ["N", 1.0, 0.3333, 0.4586], ["Ga", 0.1667, 0.6667, 0.4183], ["Ga", 0.3333, 1.0, 0.4183], ["Ga", 0.1667, 0.1667, 0.4183], ["Ga", 0.3333, 0.5, 0.4183], ["Ga", 0.5, 0.8333, 0.4183], ["Ga", 0.5, 0.3333, 0.4183], ["Ga", 0.6667, 0.6667, 0.4183], ["Ga", 0.8333, 1.0, 0.4183], ["Ga", 0.6667, 0.1667, 0.4183], ["Ga", 0.8333, 0.5, 0.4183], ["Ga", 0.0, 0.8333, 0.4183], ["Ga", 1.0, 0.3333, 0.4183], ["N", 0.0, 0.5, 0.405], ["N", 0.1667, 0.8333, 0.405], ["N", 0.0, 0.0, 0.405], ["N", 0.1667, 0.3333, 0.405], ["N", 0.3333, 0.6667, 0.405], ["N", 0.3333, 0.1667, 0.405], ["N", 0.5, 0.5, 0.405], ["N", 0.6667, 0.8333, 0.405], ["N", 0.5, 0.0, 0.405], ["N", 0.6667, 0.3333, 0.405], ["N", 0.8333, 0.6667, 0.405], ["N", 0.8333, 0.1667, 0.405], ["Ga", 0.0, 0.5, 0.3647], ["Ga", 0.1667, 0.8333, 0.3647], ["Ga", 0.0, 0.0, 0.3647], ["Ga", 0.1667, 0.3333, 0.3647], ["Ga", 0.3333, 0.6667, 0.3647], ["Ga", 0.3333, 0.1667, 0.3647], ["Ga", 0.5, 0.5, 0.3647], ["Ga", 0.6667, 0.8333, 0.3647], ["Ga", 0.5, 0.0, 0.3647], ["Ga", 0.6667, 0.3333, 0.3647], ["Ga", 0.8333, 0.6667, 0.3647], ["Ga", 0.8333, 0.1667, 0.3647], ["N", 0.1667, 0.6667, 0.3514], ["N", 0.3333, 1.0, 0.3514], ["N", 0.1667, 0.1667, 0.3514], ["N", 0.3333, 0.5, 0.3514], ["N", 0.5, 0.8333, 0.3514], ["N", 0.5, 0.3333, 0.3514], ["N", 0.6667, 0.6667, 0.3514], ["N", 0.8333, 1.0, 0.3514], ["N", 0.6667, 0.1667, 0.3514], ["N", 0.8333, 0.5, 0.3514], ["N", 0.0, 0.8333, 0.3514], ["N", 1.0, 0.3333, 0.3514], ["H", 0.3333, 1.0, 0.3304], ["H", 0.1667, 0.1667, 0.3304], ["H", 0.3333, 0.5, 0.3304], ["H", 0.5, 0.8333, 0.3304], ["H", 0.6667, 0.6667, 0.3304], ["H", 0.6667, 0.1667, 0.3304], ["H", 0.8333, 0.5, 0.3304], ["H", 0.0, 0.8333, 0.3304], ["H", 1.0, 0.3333, 0.3304], ["Ga", 0.9972, 0.4974, 0.9989], ["Ga", 0.1656, 0.8305, 0.001], ["Ga", 0.9989, 0.9978, 0.0007], ["Ga", 0.1628, 0.3304, 0.0005], ["Ga", 0.3286, 0.6621, 0.9986], ["Ga", 0.3315, 0.1636, 0.9983], ["Ga", 0.4945, 0.4953, 0.9985], ["Ga", 0.6644, 0.8317, 0.0067], ["Ga", 0.4975, 0.9996, 0.9989], ["Ga", 0.6624, 0.33, 0.0001], ["Ga", 0.8308, 0.663, 0.0005], ["Ga", 0.8305, 0.1668, 0.9984], ["N", 0.1643, 0.6632, 0.0133], ["N", 0.3317, 0.9985, 0.0132], ["N", 0.166, 0.1649, 0.0132], ["N", 0.3309, 0.4981, 0.0131], ["N", 0.496, 0.8309, 0.0124], ["N", 0.4964, 0.331, 0.0128], ["N", 0.6622, 0.6627, 0.0129], ["N", 0.8315, 0.0001, 0.013], ["N", 0.6639, 0.164, 0.0131], ["N", 0.8299, 0.496, 0.0133], ["N", 0.9975, 0.8302, 0.0138], ["N", 0.9965, 0.3309, 0.0131], ["Ga", 0.1661, 0.6657, 0.0534], ["Ga", 0.3333, 0.0005, 0.0533], ["Ga", 0.1677, 0.167, 0.0534], ["Ga", 0.3332, 0.4998, 0.0532], ["Ga", 0.4973, 0.8331, 0.0539], ["Ga", 0.4993, 0.3326, 0.0531], ["Ga", 0.6659, 0.6641, 0.0541], ["Ga", 0.835, 0.0023, 0.0541], ["Ga", 0.6666, 0.1665, 0.0532], ["Ga", 0.8333, 0.499, 0.0534], ["Ga", 0.0001, 0.8329, 0.0538], ["Ga", 0.9997, 0.3334, 0.0533], ["N", 0.0, 0.5, 0.0668], ["N", 0.1667, 0.8333, 0.0668], ["N", 0.0, 0.0, 0.0668], ["N", 0.1667, 0.3333, 0.0668], ["N", 0.3333, 0.6667, 0.0668], ["N", 0.3333, 0.1667, 0.0668], ["N", 0.5, 0.5, 0.0668], ["N", 0.6667, 0.8333, 0.0668], ["N", 0.5, 0.0, 0.0668], ["N", 0.6667, 0.3333, 0.0668], ["N", 0.8333, 0.6667, 0.0668], ["N", 0.8333, 0.1667, 0.0668], ["Ga", 0.0, 0.5, 0.1072], ["Ga", 0.1667, 0.8333, 0.1072], ["Ga", 0.0, 0.0, 0.1072], ["Ga", 0.1667, 0.3333, 0.1072], ["Ga", 0.3333, 0.6667, 0.1072], ["Ga", 0.3333, 0.1667, 0.1072], ["Ga", 0.5, 0.5, 0.1072], ["Ga", 0.6667, 0.8333, 0.1072], ["Ga", 0.5, 0.0, 0.1072], ["Ga", 0.6667, 0.3333, 0.1072], ["Ga", 0.8333, 0.6667, 0.1072], ["Ga", 0.8333, 0.1667, 0.1072], ["N", 0.1667, 0.6667, 0.1204], ["N", 0.3333, 1.0, 0.1204], ["N", 0.1667, 0.1667, 0.1204], ["N", 0.3333, 0.5, 0.1204], ["N", 0.5, 0.8333, 0.1204], ["N", 0.5, 0.3333, 0.1204], ["N", 0.6667, 0.6667, 0.1204], ["N", 0.8333, 1.0, 0.1204], ["N", 0.6667, 0.1667, 0.1204], ["N", 0.8333, 0.5, 0.1204], ["N", 0.0, 0.8333, 0.1204], ["N", 1.0, 0.3333, 0.1204], ["Ga", 0.1667, 0.6667, 0.1608], ["Ga", 0.3333, 1.0, 0.1608], ["Ga", 0.1667, 0.1667, 0.1608], ["Ga", 0.3333, 0.5, 0.1608], ["Ga", 0.5, 0.8333, 0.1608], ["Ga", 0.5, 0.3333, 0.1608], ["Ga", 0.6667, 0.6667, 0.1608], ["Ga", 0.8333, 1.0, 0.1608], ["Ga", 0.6667, 0.1667, 0.1608], ["Ga", 0.8333, 0.5, 0.1608], ["Ga", 0.0, 0.8333, 0.1608], ["Ga", 1.0, 0.3333, 0.1608], ["N", 0.0, 0.5, 0.174], ["N", 0.1667, 0.8333, 0.174], ["N", 0.0, 0.0, 0.174], ["N", 0.1667, 0.3333, 0.174], ["N", 0.3333, 0.6667, 0.174], ["N", 0.3333, 0.1667, 0.174], ["N", 0.5, 0.5, 0.174], ["N", 0.6667, 0.8333, 0.174], ["N", 0.5, 0.0, 0.174], ["N", 0.6667, 0.3333, 0.174], ["N", 0.8333, 0.6667, 0.174], ["N", 0.8333, 0.1667, 0.174], ["Ga", 0.0, 0.5, 0.2144], ["Ga", 0.1667, 0.8333, 0.2144], ["Ga", 0.0, 0.0, 0.2144], ["Ga", 0.1667, 0.3333, 0.2144], ["Ga", 0.3333, 0.6667, 0.2144], ["Ga", 0.3333, 0.1667, 0.2144], ["Ga", 0.5, 0.5, 0.2144], ["Ga", 0.6667, 0.8333, 0.2144], ["Ga", 0.5, 0.0, 0.2144], ["Ga", 0.6667, 0.3333, 0.2144], ["Ga", 0.8333, 0.6667, 0.2144], ["Ga", 0.8333, 0.1667, 0.2144], ["N", 0.1667, 0.6667, 0.2276], ["N", 0.3333, 1.0, 0.2276], ["N", 0.1667, 0.1667, 0.2276], ["N", 0.3333, 0.5, 0.2276], ["N", 0.5, 0.8333, 0.2276], ["N", 0.5, 0.3333, 0.2276], ["N", 0.6667, 0.6667, 0.2276], ["N", 0.8333, 1.0, 0.2276], ["N", 0.6667, 0.1667, 0.2276], ["N", 0.8333, 0.5, 0.2276], ["N", 0.0, 0.8333, 0.2276], ["N", 1.0, 0.3333, 0.2276], ["H", 0.3333, 1.0, 0.2487], ["H", 0.1667, 0.1667, 0.2487], ["H", 0.3333, 0.5, 0.2487], ["H", 0.5, 0.8333, 0.2487], ["H", 0.6667, 0.6667, 0.2487], ["H", 0.6667, 0.1667, 0.2487], ["H", 0.8333, 0.5, 0.2487], ["H", 0.0, 0.8333, 0.2487], ["H", 1.0, 0.3333, 0.2487], ["O", 0.8292, 0.1741, 0.6187], ["Sc", 0.2802, 0.5246, 0.7568], ["O", 0.7202, 0.1139, 0.7181], ["Sc", 0.4993, 0.662, 0.6379], ["O", 0.6775, 0.5039, 0.8241], ["O", 0.3169, 0.6466, 0.961], ["Sc", 0.5065, 0.3398, 0.632], ["Sc", 0.6623, 0.1734, 0.9396], ["O", 0.1755, 0.3684, 0.7153], ["Sc", 0.6556, 0.012, 0.6406], ["Sc", 0.9537, 0.8528, 0.7504], ["O", 0.8343, 0.6622, 0.9629], ["Sc", 0.001, 0.8253, 0.9446], ["Sc", 0.1303, 0.5073, 0.6952], ["O", 0.4777, 0.4815, 0.9608], ["O", 0.4921, 0.1176, 0.7334], ["O", 0.9614, 0.0108, 0.7209], ["Sc", 0.4949, 0.3423, 0.9349], ["Sc", 0.3006, 0.0436, 0.7531], ["Sc", 0.7707, 0.5869, 0.7902], ["O", 0.3391, 0.1754, 0.6153], ["O", 0.4216, 0.1985, 0.7827], ["O", 0.5973, 0.4952, 0.7664], ["Ba", 0.9034, 0.2692, 0.7898], ["O", 0.0062, 0.1508, 0.8199], ["Sc", 0.5014, 0.311, 0.8209], ["O", 0.2785, 0.823, 0.9106], ["O", 0.6687, 0.1783, 0.6622], ["O", 0.6643, 0.8376, 0.6176], ["Sc", 0.1656, 0.6537, 0.9366], ["O", 0.6726, 0.3427, 0.6157], ["Sc", 0.1213, 0.1905, 0.7377], ["O", 0.1677, 0.8267, 0.9625], ["Sc", 0.6148, 0.6668, 0.7483], ["O", 0.8218, 0.5142, 0.664], ["O", 0.4912, 0.5379, 0.7127], ["O", 0.3262, 0.5285, 0.6673], ["O", 0.4939, 0.8327, 0.6636], ["O", 0.0098, 0.359, 0.6627], ["O", 0.2839, 0.9824, 0.667], ["O", 0.1619, 0.1639, 0.6657], ["O", 0.1598, 0.6597, 0.6618], ["O", 0.6129, 0.8349, 0.723], ["O", 0.4974, 0.0073, 0.9612], ["Sc", 0.1439, 0.1484, 0.9386], ["Sc", 0.3366, 0.9892, 0.9368], ["Sc", 0.1661, 0.7163, 0.746], ["O", 0.139, 0.8829, 0.7274], ["Sc", 0.9842, 0.3146, 0.9339], ["O", 0.3209, 0.293, 0.8287], ["Sc", 0.4562, 0.0484, 0.8688], ["O", 0.1606, 0.581, 0.7736], ["Ba", 0.628, 0.8592, 0.814], ["O", 0.6778, 0.3875, 0.7166], ["O", 0.7808, 0.773, 0.7757], ["O", 0.8217, 0.1711, 0.9608], ["O", 0.1609, 0.4912, 0.9181], ["O", 0.0411, 0.6882, 0.856], ["O", 0.6703, 0.0375, 0.7783], ["O", 0.7968, 0.678, 0.722], ["Sc", 0.128, 0.8197, 0.8865], ["Sc", 0.1786, 0.0246, 0.6366], ["O", 0.0211, 0.18, 0.9139], ["O", 0.257, 0.983, 0.8608], ["Sc", 0.1726, 0.1933, 0.8008], ["O", 0.8251, 0.0105, 0.6633], ["O", 0.9867, 0.6717, 0.9173], ["O", 0.2953, 0.6591, 0.7203], ["O", 0.6635, 0.4686, 0.9138], ["Ba", 0.1669, 0.1806, 0.8716], ["O", 0.1632, 0.3167, 0.7709], ["Sc", 0.5791, 0.3129, 0.7563], ["O", 0.1528, 0.3196, 0.9621], ["Sc", 0.8297, 0.8389, 0.6424], ["O", 0.8549, 0.7023, 0.6177], ["O", 0.3369, 0.8882, 0.7632], ["O", 0.1362, 0.9762, 0.9164], ["Sc", 0.3271, 0.8473, 0.6454], ["O", 0.3212, 0.3225, 0.9171], ["O", 0.6548, 0.6921, 0.6656], ["Sc", 0.0075, 0.1847, 0.6438], ["O", 0.6545, 0.3281, 0.9614], ["O", 0.1438, 0.3347, 0.6165], ["O", 0.4991, 0.504, 0.6159], ["O", 0.5615, 0.2274, 0.8488], ["O", 0.4988, 0.3652, 0.6718], ["Sc", 0.3087, 0.4766, 0.9399], ["O", 0.4966, 0.129, 0.9122], ["Sc", 0.8213, 0.5013, 0.9384], ["Sc", 0.8221, 0.3512, 0.6428], ["O", 0.7747, 0.4084, 0.7712], ["O", 0.1182, 0.0422, 0.7684], ["O", 0.9927, 0.5107, 0.6175], ["Sc", 0.9881, 0.6757, 0.6446], ["O", 0.4749, 0.9127, 0.8449], ["Sc", 0.1647, 0.5073, 0.636], ["O", 0.3351, 0.6689, 0.6166], ["O", 0.9929, 0.4972, 0.9607], ["O", 0.0006, 0.9894, 0.9632], ["O", 0.0001, 0.8544, 0.6634], ["O", 0.019, 0.5511, 0.7197], ["Sc", 0.5492, 0.9685, 0.748], ["O", 0.1691, 0.8435, 0.6182], ["O", 0.9721, 0.6906, 0.7658], ["O", 0.8224, 0.3281, 0.9169], ["O", 0.3296, 0.1559, 0.9597], ["O", 0.9996, 0.0164, 0.6181], ["O", 0.488, 0.9794, 0.6178], ["Ba", 0.2339, 0.7946, 0.821], ["Sc", 0.4604, 0.6941, 0.6969], ["Sc", 0.6197, 0.2008, 0.7003], ["O", 0.2725, 0.1772, 0.7185], ["Sc", 0.1437, 0.9896, 0.6939], ["O", 0.4655, 0.6686, 0.7708], ["Sc", 0.6719, 0.5453, 0.6892], ["Sc", 0.7847, 0.9894, 0.7045], ["Sc", 0.8549, 0.5374, 0.736], ["Sc", 0.3256, 0.353, 0.6904], ["Ba", 0.7964, 0.4702, 0.8704]]}, "structure_after_r2scan": {"lattice_angstrom": [[9.567, 5.524, 0.0], [-9.567, 5.524, 0.0], [0.0, 0.0, 48.454]], "sites_fractional": [["Ga", 0.0001, 0.5034, 0.579], ["Ga", 0.1688, 0.8356, 0.5797], ["Ga", 0.0015, 0.0035, 0.5795], ["Ga", 0.1672, 0.3345, 0.5789], ["Ga", 0.337, 0.6706, 0.5784], ["Ga", 0.3358, 0.1689, 0.5772], ["Ga", 0.5022, 0.5036, 0.5778], ["Ga", 0.6691, 0.8367, 0.5791], ["Ga", 0.5004, 0.0007, 0.5803], ["Ga", 0.6718, 0.3361, 0.578], ["Ga", 0.837, 0.6718, 0.5805], ["Ga", 0.836, 0.1708, 0.5803], ["N", 0.1687, 0.6694, 0.5662], ["N", 0.3355, 0.0009, 0.5659], ["N", 0.1678, 0.1688, 0.5657], ["N", 0.334, 0.5017, 0.5656], ["N", 0.5031, 0.8361, 0.5657], ["N", 0.5037, 0.3367, 0.5655], ["N", 0.6705, 0.6707, 0.5661], ["N", 0.8356, 0.004, 0.5665], ["N", 0.6679, 0.1667, 0.5663], ["N", 0.8361, 0.5057, 0.5658], ["N", 0.0036, 0.838, 0.5662], ["N", 0.0002, 0.3364, 0.5659], ["Ga", 0.1668, 0.6671, 0.5257], ["Ga", 0.3338, 0.9995, 0.5256], ["Ga", 0.1663, 0.1668, 0.5254], ["Ga", 0.3331, 0.5001, 0.5254], ["Ga", 0.5007, 0.834, 0.5256], ["Ga", 0.5008, 0.3339, 0.5252], ["Ga", 0.6679, 0.6676, 0.5257], ["Ga", 0.8337, 0.0008, 0.5259], ["Ga", 0.6668, 0.166, 0.5259], ["Ga", 0.834, 0.5014, 0.5256], ["Ga", 0.0006, 0.834, 0.5259], ["Ga", 0.9996, 0.3335, 0.5257], ["N", 0.0, 0.5, 0.5122], ["N", 0.1667, 0.8333, 0.5122], ["N", 0.0, 0.0, 0.5122], ["N", 0.1667, 0.3333, 0.5122], ["N", 0.3333, 0.6667, 0.5122], ["N", 0.3333, 0.1667, 0.5122], ["N", 0.5, 0.5, 0.5122], ["N", 0.6667, 0.8333, 0.5122], ["N", 0.5, 0.0, 0.5122], ["N", 0.6667, 0.3333, 0.5122], ["N", 0.8333, 0.6667, 0.5122], ["N", 0.8333, 0.1667, 0.5122], ["Ga", 0.0, 0.5, 0.4719], ["Ga", 0.1667, 0.8333, 0.4719], ["Ga", 0.0, 0.0, 0.4719], ["Ga", 0.1667, 0.3333, 0.4719], ["Ga", 0.3333, 0.6667, 0.4719], ["Ga", 0.3333, 0.1667, 0.4719], ["Ga", 0.5, 0.5, 0.4719], ["Ga", 0.6667, 0.8333, 0.4719], ["Ga", 0.5, 0.0, 0.4719], ["Ga", 0.6667, 0.3333, 0.4719], ["Ga", 0.8333, 0.6667, 0.4719], ["Ga", 0.8333, 0.1667, 0.4719], ["N", 0.1667, 0.6667, 0.4586], ["N", 0.3333, 1.0, 0.4586], ["N", 0.1667, 0.1667, 0.4586], ["N", 0.3333, 0.5, 0.4586], ["N", 0.5, 0.8333, 0.4586], ["N", 0.5, 0.3333, 0.4586], ["N", 0.6667, 0.6667, 0.4586], ["N", 0.8333, 1.0, 0.4586], ["N", 0.6667, 0.1667, 0.4586], ["N", 0.8333, 0.5, 0.4586], ["N", 0.0, 0.8333, 0.4586], ["N", 1.0, 0.3333, 0.4586], ["Ga", 0.1667, 0.6667, 0.4183], ["Ga", 0.3333, 1.0, 0.4183], ["Ga", 0.1667, 0.1667, 0.4183], ["Ga", 0.3333, 0.5, 0.4183], ["Ga", 0.5, 0.8333, 0.4183], ["Ga", 0.5, 0.3333, 0.4183], ["Ga", 0.6667, 0.6667, 0.4183], ["Ga", 0.8333, 1.0, 0.4183], ["Ga", 0.6667, 0.1667, 0.4183], ["Ga", 0.8333, 0.5, 0.4183], ["Ga", 0.0, 0.8333, 0.4183], ["Ga", 1.0, 0.3333, 0.4183], ["N", 0.0, 0.5, 0.405], ["N", 0.1667, 0.8333, 0.405], ["N", 0.0, 0.0, 0.405], ["N", 0.1667, 0.3333, 0.405], ["N", 0.3333, 0.6667, 0.405], ["N", 0.3333, 0.1667, 0.405], ["N", 0.5, 0.5, 0.405], ["N", 0.6667, 0.8333, 0.405], ["N", 0.5, 0.0, 0.405], ["N", 0.6667, 0.3333, 0.405], ["N", 0.8333, 0.6667, 0.405], ["N", 0.8333, 0.1667, 0.405], ["Ga", 0.0, 0.5, 0.3647], ["Ga", 0.1667, 0.8333, 0.3647], ["Ga", 0.0, 0.0, 0.3647], ["Ga", 0.1667, 0.3333, 0.3647], ["Ga", 0.3333, 0.6667, 0.3647], ["Ga", 0.3333, 0.1667, 0.3647], ["Ga", 0.5, 0.5, 0.3647], ["Ga", 0.6667, 0.8333, 0.3647], ["Ga", 0.5, 0.0, 0.3647], ["Ga", 0.6667, 0.3333, 0.3647], ["Ga", 0.8333, 0.6667, 0.3647], ["Ga", 0.8333, 0.1667, 0.3647], ["N", 0.1667, 0.6667, 0.3514], ["N", 0.3333, 1.0, 0.3514], ["N", 0.1667, 0.1667, 0.3514], ["N", 0.3333, 0.5, 0.3514], ["N", 0.5, 0.8333, 0.3514], ["N", 0.5, 0.3333, 0.3514], ["N", 0.6667, 0.6667, 0.3514], ["N", 0.8333, 1.0, 0.3514], ["N", 0.6667, 0.1667, 0.3514], ["N", 0.8333, 0.5, 0.3514], ["N", 0.0, 0.8333, 0.3514], ["N", 1.0, 0.3333, 0.3514], ["H", 0.3333, 1.0, 0.3304], ["H", 0.1667, 0.1667, 0.3304], ["H", 0.3333, 0.5, 0.3304], ["H", 0.5, 0.8333, 0.3304], ["H", 0.6667, 0.6667, 0.3304], ["H", 0.6667, 0.1667, 0.3304], ["H", 0.8333, 0.5, 0.3304], ["H", 0.0, 0.8333, 0.3304], ["H", 1.0, 0.3333, 0.3304], ["Ga", 0.9993, 0.4973, 0.9988], ["Ga", 0.1676, 0.8303, 0.0008], ["Ga", 0.0009, 0.9974, 0.0005], ["Ga", 0.1644, 0.3297, 0.0002], ["Ga", 0.3305, 0.6613, 0.9986], ["Ga", 0.333, 0.1633, 0.9982], ["Ga", 0.496, 0.4941, 0.9982], ["Ga", 0.666, 0.8315, 0.0064], ["Ga", 0.4994, 0.9996, 0.9989], ["Ga", 0.6643, 0.3301, 1.0], ["Ga", 0.8332, 0.6631, 0.0004], ["Ga", 0.8323, 0.1668, 0.9985], ["N", 0.1663, 0.6631, 0.0132], ["N", 0.3335, 0.9984, 0.0131], ["N", 0.1677, 0.1646, 0.0131], ["N", 0.3326, 0.4972, 0.013], ["N", 0.4976, 0.8308, 0.0125], ["N", 0.498, 0.3303, 0.0128], ["N", 0.664, 0.6625, 0.0127], ["N", 0.8335, 0.9998, 0.0129], ["N", 0.6658, 0.1641, 0.0131], ["N", 0.832, 0.496, 0.0132], ["N", 0.9996, 0.8302, 0.0138], ["N", 0.9986, 0.3308, 0.013], ["Ga", 0.1662, 0.6657, 0.0532], ["Ga", 0.3334, 0.0005, 0.0532], ["Ga", 0.168, 0.1671, 0.0532], ["Ga", 0.3332, 0.4996, 0.053], ["Ga", 0.4974, 0.8331, 0.0537], ["Ga", 0.4994, 0.3325, 0.0529], ["Ga", 0.666, 0.6639, 0.0539], ["Ga", 0.8353, 0.0023, 0.0539], ["Ga", 0.6666, 0.1666, 0.0531], ["Ga", 0.8335, 0.4989, 0.0532], ["Ga", 0.0004, 0.8329, 0.0536], ["Ga", 0.0, 0.3335, 0.0531], ["N", 0.0, 0.5, 0.0668], ["N", 0.1667, 0.8333, 0.0668], ["N", 0.0, 0.0, 0.0668], ["N", 0.1667, 0.3333, 0.0668], ["N", 0.3333, 0.6667, 0.0668], ["N", 0.3333, 0.1667, 0.0668], ["N", 0.5, 0.5, 0.0668], ["N", 0.6667, 0.8333, 0.0668], ["N", 0.5, 0.0, 0.0668], ["N", 0.6667, 0.3333, 0.0668], ["N", 0.8333, 0.6667, 0.0668], ["N", 0.8333, 0.1667, 0.0668], ["Ga", 0.0, 0.5, 0.1072], ["Ga", 0.1667, 0.8333, 0.1072], ["Ga", 0.0, 0.0, 0.1072], ["Ga", 0.1667, 0.3333, 0.1072], ["Ga", 0.3333, 0.6667, 0.1072], ["Ga", 0.3333, 0.1667, 0.1072], ["Ga", 0.5, 0.5, 0.1072], ["Ga", 0.6667, 0.8333, 0.1072], ["Ga", 0.5, 0.0, 0.1072], ["Ga", 0.6667, 0.3333, 0.1072], ["Ga", 0.8333, 0.6667, 0.1072], ["Ga", 0.8333, 0.1667, 0.1072], ["N", 0.1667, 0.6667, 0.1204], ["N", 0.3333, 1.0, 0.1204], ["N", 0.1667, 0.1667, 0.1204], ["N", 0.3333, 0.5, 0.1204], ["N", 0.5, 0.8333, 0.1204], ["N", 0.5, 0.3333, 0.1204], ["N", 0.6667, 0.6667, 0.1204], ["N", 0.8333, 1.0, 0.1204], ["N", 0.6667, 0.1667, 0.1204], ["N", 0.8333, 0.5, 0.1204], ["N", 0.0, 0.8333, 0.1204], ["N", 1.0, 0.3333, 0.1204], ["Ga", 0.1667, 0.6667, 0.1608], ["Ga", 0.3333, 1.0, 0.1608], ["Ga", 0.1667, 0.1667, 0.1608], ["Ga", 0.3333, 0.5, 0.1608], ["Ga", 0.5, 0.8333, 0.1608], ["Ga", 0.5, 0.3333, 0.1608], ["Ga", 0.6667, 0.6667, 0.1608], ["Ga", 0.8333, 1.0, 0.1608], ["Ga", 0.6667, 0.1667, 0.1608], ["Ga", 0.8333, 0.5, 0.1608], ["Ga", 0.0, 0.8333, 0.1608], ["Ga", 1.0, 0.3333, 0.1608], ["N", 0.0, 0.5, 0.174], ["N", 0.1667, 0.8333, 0.174], ["N", 0.0, 0.0, 0.174], ["N", 0.1667, 0.3333, 0.174], ["N", 0.3333, 0.6667, 0.174], ["N", 0.3333, 0.1667, 0.174], ["N", 0.5, 0.5, 0.174], ["N", 0.6667, 0.8333, 0.174], ["N", 0.5, 0.0, 0.174], ["N", 0.6667, 0.3333, 0.174], ["N", 0.8333, 0.6667, 0.174], ["N", 0.8333, 0.1667, 0.174], ["Ga", 0.0, 0.5, 0.2144], ["Ga", 0.1667, 0.8333, 0.2144], ["Ga", 0.0, 0.0, 0.2144], ["Ga", 0.1667, 0.3333, 0.2144], ["Ga", 0.3333, 0.6667, 0.2144], ["Ga", 0.3333, 0.1667, 0.2144], ["Ga", 0.5, 0.5, 0.2144], ["Ga", 0.6667, 0.8333, 0.2144], ["Ga", 0.5, 0.0, 0.2144], ["Ga", 0.6667, 0.3333, 0.2144], ["Ga", 0.8333, 0.6667, 0.2144], ["Ga", 0.8333, 0.1667, 0.2144], ["N", 0.1667, 0.6667, 0.2276], ["N", 0.3333, 1.0, 0.2276], ["N", 0.1667, 0.1667, 0.2276], ["N", 0.3333, 0.5, 0.2276], ["N", 0.5, 0.8333, 0.2276], ["N", 0.5, 0.3333, 0.2276], ["N", 0.6667, 0.6667, 0.2276], ["N", 0.8333, 1.0, 0.2276], ["N", 0.6667, 0.1667, 0.2276], ["N", 0.8333, 0.5, 0.2276], ["N", 0.0, 0.8333, 0.2276], ["N", 1.0, 0.3333, 0.2276], ["H", 0.3333, 1.0, 0.2487], ["H", 0.1667, 0.1667, 0.2487], ["H", 0.3333, 0.5, 0.2487], ["H", 0.5, 0.8333, 0.2487], ["H", 0.6667, 0.6667, 0.2487], ["H", 0.6667, 0.1667, 0.2487], ["H", 0.8333, 0.5, 0.2487], ["H", 0.0, 0.8333, 0.2487], ["H", 1.0, 0.3333, 0.2487], ["O", 0.8356, 0.1746, 0.619], ["Sc", 0.3002, 0.5271, 0.7568], ["O", 0.7494, 0.1175, 0.7195], ["Sc", 0.5065, 0.6612, 0.6384], ["O", 0.6957, 0.5011, 0.8244], ["O", 0.3213, 0.6454, 0.9611], ["Sc", 0.5115, 0.3388, 0.6323], ["Sc", 0.6667, 0.1733, 0.9396], ["O", 0.19, 0.3677, 0.7157], ["Sc", 0.6633, 0.0118, 0.6413], ["Sc", 0.9746, 0.8553, 0.7513], ["O", 0.8408, 0.6627, 0.9629], ["Sc", 0.005, 0.825, 0.9439], ["Sc", 0.1466, 0.5077, 0.6953], ["O", 0.4805, 0.478, 0.9607], ["O", 0.5171, 0.1218, 0.734], ["O", 0.9808, 0.0094, 0.7212], ["Sc", 0.4993, 0.338, 0.9338], ["Sc", 0.3217, 0.0466, 0.7526], ["Sc", 0.7904, 0.5883, 0.7908], ["O", 0.3436, 0.175, 0.6154], ["O", 0.4372, 0.2021, 0.7825], ["O", 0.6181, 0.4992, 0.7669], ["Ba", 0.9217, 0.2686, 0.7899], ["O", 0.0372, 0.1625, 0.8206], ["Sc", 0.5193, 0.3098, 0.8209], ["O", 0.2859, 0.8248, 0.9105], ["O", 0.6818, 0.1784, 0.6631], ["O", 0.6709, 0.8365, 0.618], ["Sc", 0.1713, 0.6541, 0.9365], ["O", 0.6775, 0.3414, 0.616], ["Sc", 0.1387, 0.1914, 0.7383], ["O", 0.1715, 0.8267, 0.9624], ["Sc", 0.6366, 0.6705, 0.7486], ["O", 0.8318, 0.5142, 0.6645], ["O", 0.5057, 0.5382, 0.7135], ["O", 0.3362, 0.5296, 0.6679], ["O", 0.5027, 0.8331, 0.6639], ["O", 0.02, 0.3591, 0.663], ["O", 0.2922, 0.9816, 0.6668], ["O", 0.1709, 0.1631, 0.666], ["O", 0.1681, 0.6594, 0.6619], ["O", 0.6303, 0.8365, 0.7233], ["O", 0.5011, 0.0087, 0.9613], ["Sc", 0.1483, 0.1476, 0.938], ["Sc", 0.3401, 0.9903, 0.9367], ["Sc", 0.1874, 0.7189, 0.746], ["O", 0.1583, 0.8839, 0.7275], ["Sc", 0.9894, 0.3139, 0.9338], ["O", 0.3426, 0.2956, 0.8297], ["Sc", 0.4606, 0.043, 0.8685], ["O", 0.1835, 0.5862, 0.7744], ["Ba", 0.6233, 0.8443, 0.8143], ["O", 0.6957, 0.3914, 0.7172], ["O", 0.8012, 0.7748, 0.7763], ["O", 0.8253, 0.1713, 0.9611], ["O", 0.166, 0.491, 0.9182], ["O", 0.0466, 0.6845, 0.8558], ["O", 0.6885, 0.0343, 0.7793], ["O", 0.8137, 0.68, 0.7224], ["Sc", 0.1341, 0.8179, 0.886], ["Sc", 0.1848, 0.0229, 0.6369], ["O", 0.0239, 0.1786, 0.9137], ["O", 0.2629, 0.9818, 0.8607], ["Sc", 0.1992, 0.1978, 0.8007], ["O", 0.8354, 0.011, 0.6634], ["O", 0.9936, 0.6709, 0.9172], ["O", 0.3123, 0.6585, 0.7208], ["O", 0.6691, 0.4685, 0.9136], ["Ba", 0.1742, 0.1812, 0.8707], ["O", 0.1868, 0.3202, 0.7711], ["Sc", 0.598, 0.318, 0.7565], ["O", 0.1565, 0.3185, 0.962], ["Sc", 0.8373, 0.8388, 0.6426], ["O", 0.8602, 0.7005, 0.618], ["O", 0.3582, 0.8913, 0.7632], ["O", 0.1409, 0.9751, 0.916], ["Sc", 0.3355, 0.8464, 0.6456], ["O", 0.3247, 0.3215, 0.9169], ["O", 0.6626, 0.6945, 0.6667], ["Sc", 0.0164, 0.1848, 0.6443], ["O", 0.6593, 0.3287, 0.9614], ["O", 0.1502, 0.3346, 0.6166], ["O", 0.5045, 0.5035, 0.6162], ["O", 0.5756, 0.222, 0.8489], ["O", 0.5109, 0.3703, 0.6718], ["Sc", 0.3146, 0.4757, 0.9396], ["O", 0.4995, 0.1351, 0.9129], ["Sc", 0.8265, 0.5015, 0.9382], ["Sc", 0.8293, 0.3505, 0.6427], ["O", 0.7925, 0.4093, 0.7717], ["O", 0.1383, 0.0435, 0.7687], ["O", 0.9993, 0.5105, 0.6177], ["Sc", 0.9968, 0.6759, 0.6449], ["O", 0.4731, 0.904, 0.8449], ["Sc", 0.1711, 0.5069, 0.6362], ["O", 0.342, 0.669, 0.617], ["O", 0.9981, 0.4976, 0.9608], ["O", 0.0063, 0.9887, 0.9632], ["O", 0.0084, 0.8546, 0.6636], ["O", 0.0363, 0.5504, 0.7203], ["Sc", 0.5709, 0.9699, 0.7487], ["O", 0.1751, 0.8423, 0.6184], ["O", 0.9933, 0.6926, 0.7663], ["O", 0.8268, 0.3272, 0.9172], ["O", 0.3314, 0.1545, 0.9598], ["O", 0.0056, 0.0153, 0.6184], ["O", 0.4962, 0.9804, 0.6181], ["Ba", 0.2357, 0.7899, 0.8201], ["Sc", 0.4783, 0.6954, 0.6972], ["Sc", 0.6508, 0.2055, 0.7022], ["O", 0.2894, 0.1784, 0.7187], ["Sc", 0.1555, 0.9894, 0.6943], ["O", 0.486, 0.671, 0.771], ["Sc", 0.6848, 0.5454, 0.6898], ["Sc", 0.804, 0.9872, 0.7048], ["Sc", 0.8742, 0.5411, 0.7366], ["Sc", 0.3379, 0.3526, 0.6908], ["Ba", 0.8045, 0.4621, 0.8704]]}, "definitions": "The barrier for holes is the channel's valence edge less the insulator's, and that for electrons is the insulator's conduction edge less the channel's. By our own rule, the glass's valence edge passes over one filled level for every 20 anions, which in oxides usually puts it 0.2 to 0.7 eV under the highest, and with nitrogen can put it further. Its conduction edge passes over up to as many empty levels that are spread over fewer than ten atoms.", "run_times": ["r²SCAN and HSE06 on the channel's crystal (4 atoms): 11 s on 16 vCPUs (Intel Xeon).", "melt, quench and vibrations of the glass with PET-MAD, 6 runs (103 atoms): 1,893 to 2,039 s each on 4 vCPUs (AMD EPYC).", "r²SCAN relaxation of the glass in the DFT code, 6 runs (103 atoms): 103 to 408 s each on 16 vCPUs (AMD EPYC).", "levels of the glass in the DFT code, once with HSE06 and twice with dielectric-dependent PBE0, 6 runs (103 atoms): 281 to 485 s each on 16 vCPUs (AMD EPYC).", "melt and quench of the insulator on the channel with PET-MAD, 10 runs (287 atoms): 832 to 2,219 s each on 16 vCPUs (AMD EPYC, Intel Xeon).", "r²SCAN relaxation of the stack in the DFT code, 10 runs (377 atoms): 445 to 1,213 s each on 16 vCPUs (AMD EPYC, Intel Xeon)."]}